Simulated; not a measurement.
{"formula": "Tl2NiI4Br2", "space_group": "C2/m", "property": "band gap", "method": {"name": "HSE06, without phonons or spin–orbit coupling", "program": "dft", "known_error": "In our tests HSE06 left no gap in two magnets that are measured to have one of about 1 eV or more."}, "notes": ["The calculation keeps the crystal's symmetry, so it could miss a gap that needs orbitals or charges to order, or atoms to pair.", "The remaining notes are on the crystal's structure and ground state.", "The ground state's two gaps alone don't show whether spin–orbit coupling has inverted the bands.", "r²SCAN+U+rVV10 can choose the wrong magnetic order, or give one to a crystal that really has none."], "caution": "The crystal's structure or ground state is in some doubt; see the notes after the results.", "structure": {"cell": {"a": 13.546, "b": 6.465, "c": 8.52, "beta": 126.35}, "sites": [["Tl", "4i", 0.2375, 0, 0.7898], ["Ni", "2a", 0, 0, 0], ["I", "8j", 0.0414, 0.2524, 0.2954], ["Br", "4i", 0.226, 0, 0.1537]], "relaxed_in": "r²SCAN+U+rVV10 (U = 2.4 eV on Ni)", "starting_structure": "a calculated one from the Alexandria database"}, "values": {"band_gap_eV": 0.0, "sizes_of_the_largest_moments_within_atomic_spheres_μB": {"Ni": 1.57}}, "ground_state": {"method": "r²SCAN+U+rVV10", "program": "dft", "energy_above_hull_meV_per_atom": 79, "band_gap_eV": 0.0, "band_gap_with_spin_orbit_eV": 0.07, "magnetic_order": "antiferromagnetic"}, "notes_on_the_results": {"notes": ["The bands touch, cross or nearly do, so any gap is under 0.05 eV.", "The band edges aren't followed once the gap has closed, so how far the bands overlap or have crossed is unknown.", "The remaining notes are on the crystal's structure and ground state.", "The crystal's relaxation moved far from the starting structure.", "The crystal comes out as a metal with its U, which suits insulators: a U favours moments, and an order of charges or orbitals that would open a gap can be missed."]}, "run_times": {"this_property": ["HSE06 single point with band energies, 2 runs (18 atoms, 18 k-points, bands at 8 k-points, spin-polarised): 39 to 83 s each on 32 vCPUs.", "PBEsol+U single point, 2 runs (18 atoms, 6 k-points, spin-polarised): 6 s each on 4 vCPUs (AMD EPYC).", "PBEsol+U search for the lowest filling of the orbitals (18 atoms, 6 k-points, spin-polarised, light settings): 6 s on 4 vCPUs (AMD EPYC).", "Together these used 66 vCPU-minutes."]}}